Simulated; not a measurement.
{"formula": "Cs2CuCl2F4", "space_group": "I4/mmm", "property": "effective masses", "method": {"name": "r²SCAN without spin–orbit coupling or phonons, as the bare bands' conductivity masses, averaged over each edge's carriers at 300 K", "program": "The DFT code and BoltzTraP2 26.3.1", "known_error": "We have no test on magnets or on bands as narrow as its holes', whose masses depend strongly on the functional, and whose real carriers often hop as small polarons."}, "notes": ["A carrier's mass is the harmonic mean over directions.", "The distance to the next band is the least at one k-point, among the states within 0.1 eV of the edge.", "The masses are averaged over magnetic domains.", "The moments are held in their order, which a real crystal may have lost at 300 K. Another order, even of nearly the same energy, can halve or double a heavy mass.", "Values are capped at 50 mₑ. A heavier mass is only rough, and the interpolation's noise can make it far too light.", "The remaining notes are on the crystal's structure and ground state.", "r²SCAN can choose the wrong magnetic order, or give one to a crystal that really has none."], "caution": "Some of these results are doubtful; see the notes after them.", "values": {"electron_mass_mₑ": 1.2, "electron_masses_by_direction_mₑ": {"in the ab plane": "over 50", "along c": 0.42}, "electron_density_of_states_mass_mₑ": 6.2, "effective_density_of_conduction_states_at_300_K_per_cm3": 3.9e+20, "distance_to_the_next_conduction_band_of_its_spin_eV": 0.45, "hole_mass_mₑ": "over 50", "hole_masses_by_direction_mₑ": {"in the ab plane": "over 50", "along c": "over 50"}, "hole_density_of_states_mass_mₑ": 29, "effective_density_of_valence_states_at_300_K_per_cm3": 3.9e+21, "distance_to_the_next_valence_band_of_its_spin_eV": 0.87}, "structure": {"cell": {"a": 7.019, "c": 7.59}, "sites": [["Cs", "4d", 0, 0.5, 0.25], ["Cu", "2a", 0, 0, 0], ["Cl", "4e", 0, 0, 0.3637], ["F", "8h", 0.1876, 0.1876, 0]], "relaxed_in": "r²SCAN", "starting_structure": "a calculated one from the Alexandria database"}, "ground_state": {"method": "r²SCAN", "program": "dft", "energy_above_hull_meV_per_atom": 58, "magnetic_order": "antiferromagnetic"}, "notes_on_the_results": {"notes": ["Electrons: 65 mₑ in the ab plane and 0.42 along c, with a harmonic mean of 1.25. Their density-of-states mass, with all bands and valleys, is 6.18 mₑ. At the edge's own wavevector, the next band of its spin lies 0.63 eV higher. Among the states within 0.1 eV of the edge, that vertical distance falls to about 0.45 eV.", "Holes: 1100 mₑ in the ab plane and 2000 along c, with a harmonic mean of 1300. Their density-of-states mass, with all bands and valleys, is 29.0 mₑ. At the edge's own wavevector, the next band of its spin lies 0.89 eV lower. Among the states within 0.1 eV of the edge, that vertical distance falls to about 0.87 eV.", "The gap of these bands, 1.06 eV, is well under HSE06's, 2.69, but HSE06 can overstate the gaps of such compounds, so either may be the nearer.", "The magnetic cell is twice as large as the crystal's primitive cell. That folds the bands, so the next band can be the same one, brought from another wavevector.", "The remaining notes are on the crystal's structure and ground state.", "Without a U, the gap in r²SCAN of a compound with moments on an open d shell can be several times too narrow."]}, "run_times": {"this_property": ["r²SCAN single point with band energies, 6 runs (18 atoms, 108 k-points, spin-polarised): from 13 s (bands at 44 k-points) to 1.9 min (bands at 320 k-points) on 16 vCPUs, summing to 6.8 min.", "BoltzTraP2, band interpolation and Boltzmann transport (18 atoms, 6 bands, 801 irreducible k-points): 29 s on 4 vCPUs (AMD EPYC).", "Together these used 1.8 vCPU-hours."]}}